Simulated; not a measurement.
{"formula": "Fe2Ti3Nb(PO4)6", "space_group": "P1", "property": "effective masses", "method": {"name": "r²SCAN+U without spin–orbit coupling or phonons, as the bare bands' conductivity masses, averaged over each edge's carriers at 300 K", "program": "The DFT code and BoltzTraP2 26.3.1"}, "notes": ["A carrier's mass is the harmonic mean over directions.", "The distance to the next band is the least at one k-point, among the states within 0.1 eV of the edge.", "The moments are held in their order, which a real crystal may have lost at 300 K. Another order, even of nearly the same energy, can halve or double a heavy mass.", "Values are capped at 50 mₑ. A heavier mass is only rough, and the interpolation's noise can make it far too light.", "These masses can depend strongly on the U, and with the same U two codes differed by a quarter in one of our tests. Real carriers in such a crystal may hop as small polarons, which are left out.", "The remaining notes are on the crystal's structure and ground state.", "r²SCAN+U can choose the wrong magnetic order, or give one to a crystal that really has none.", "With a U, an order of the d orbitals can distort a crystal far more than it really does."], "caution": "Some of these results are doubtful; see the notes after them.", "structure": {"cell": {"a": 8.492, "b": 8.541, "c": 8.563, "alpha": 61.2, "beta": 61.34, "gamma": 61.36}, "sites": [["Fe", "1a", 0, 0, 0], ["Fe", "1a", 0.4993, 0.4986, 0.4956], ["Ti", "1a", 0.1428, 0.1442, 0.1428], ["Ti", "1a", 0.6448, 0.6446, 0.6452], ["Ti", "1a", 0.8611, 0.8579, 0.8581], ["Nb", "1a", 0.3588, 0.3579, 0.3567], ["P", "1a", 0.0407, 0.4583, 0.7557], ["P", "1a", 0.2543, 0.9486, 0.5434], ["P", "1a", 0.456, 0.7578, 0.036], ["P", "1a", 0.5481, 0.2522, 0.9506], ["P", "1a", 0.7574, 0.0387, 0.4582], ["P", "1a", 0.9481, 0.5441, 0.2534], ["O", "1a", 0.0088, 0.6122, 0.817], ["O", "1a", 0.0505, 0.2661, 0.9108], ["O", "1a", 0.0979, 0.9395, 0.7356], ["O", "1a", 0.1073, 0.4983, 0.3234], ["O", "1a", 0.1933, 0.986, 0.3862], ["O", "1a", 0.2351, 0.4391, 0.5934], ["O", "1a", 0.2617, 0.9127, 0.0467], ["O", "1a", 0.3247, 0.1072, 0.4976], ["O", "1a", 0.3903, 0.1904, 0.9883], ["O", "1a", 0.416, 0.7561, 0.5624], ["O", "1a", 0.437, 0.5963, 0.2294], ["O", "1a", 0.5028, 0.3214, 0.1088], ["O", "1a", 0.5056, 0.6856, 0.8793], ["O", "1a", 0.5671, 0.4133, 0.7594], ["O", "1a", 0.5952, 0.2331, 0.4389], ["O", "1a", 0.6107, 0.8207, 0.0025], ["O", "1a", 0.6847, 0.8808, 0.5089], ["O", "1a", 0.7417, 0.0945, 0.9429], ["O", "1a", 0.7555, 0.5628, 0.415], ["O", "1a", 0.8197, 0.0063, 0.6119], ["O", "1a", 0.8822, 0.5092, 0.6833], ["O", "1a", 0.9112, 0.0506, 0.2652], ["O", "1a", 0.9409, 0.7356, 0.0958], ["O", "1a", 0.9852, 0.3869, 0.193]], "relaxed_in": "r²SCAN+U (U = 2.5 eV on Fe and 1.4 eV on Ti)", "starting_structure": "a calculated one from the Alexandria database"}, "values": {"electron_mass_mₑ": "over 50", "electron_masses_by_direction_mₑ": {"at 2° from [111]": "over 50", "at 15° from [1−10]": "over 50", "at 15° from [10−1]": "over 50"}, "electron_density_of_states_mass_mₑ": 18, "effective_density_of_conduction_states_at_300_K_per_cm3": 2e+21, "distance_to_the_next_conduction_band_of_its_spin_eV": 0.27, "hole_mass_mₑ": "over 50", "hole_masses_by_direction_mₑ": {"at 2° from [111]": 30, "at 5° from [01−1]": "over 50", "at 22° from the normal to the bc plane": "over 50"}, "hole_density_of_states_mass_mₑ": 11, "effective_density_of_valence_states_at_300_K_per_cm3": 9.7e+20, "distance_to_the_next_valence_band_of_its_spin_eV": 0.15}, "ground_state": {"method": "r²SCAN+U", "program": "dft", "energy_above_hull_meV_per_atom": 31, "magnetic_order": "antiferromagnetic", "kind_of_order_is_decided_in_this_method": false}, "notes_on_the_results": {"notes": ["Electrons: 380 mₑ at 2° from [111], 2800 at 15° from [1−10] and 3800 at 15° from [10−1], with a harmonic mean of 930. Their density-of-states mass, with all bands and valleys, is 18.3 mₑ. At the edge's own wavevector, the next band of its spin lies 0.27 eV higher. Among the states within 0.1 eV of the edge, that vertical distance is no smaller.", "Holes: 30.1 mₑ at 2° from [111], 140 at 5° from [01−1] and 170 at 22° from the normal to the bc plane, with a harmonic mean of 65. Their density-of-states mass, with all bands and valleys, is 11.4 mₑ. At the edge's own wavevector, the next band of its spin lies 0.20 eV lower. Among the states within 0.1 eV of the edge, that vertical distance falls to about 0.15 eV.", "The gap of these bands, 0.57 eV, is well under HSE06's, 1.48, but HSE06 can overstate the gaps of such compounds, so either may be the nearer.", "The real crystal may be a metal, without these band edges.", "The magnetic cell is twice as large as the crystal's primitive cell. That folds the bands, so the next band can be the same one, brought from another wavevector.", "The remaining notes are on the crystal's structure and ground state.", "The crystal's structure is within 0.1 Å of space group R3.", "The crystal's relaxation began in space group R3 with 36 atoms in the primitive cell, and didn't keep that symmetry.", "The magnetic order is undecided, since the lowest states are too close to rank with confidence.", "The crystal has moments on Nb, which has no U, and in our tests on such compounds the gap in r²SCAN+U was typically a third of HSE06's."], "on_the_method": {"known_error": "We have no test on magnets or on bands as narrow as its electrons' and holes', whose masses depend strongly on the functional and the U, and whose real carriers often hop as small polarons."}}, "run_times": {"this_property": ["r²SCAN+U single point with band energies, 5 runs (72 atoms, 72 k-points, spin-polarised): from 4.5 min (bands at 1 k-point) to 21 min (bands at 320 k-points) on 16 vCPUs (AMD EPYC), summing to 58 min.", "BoltzTraP2, band interpolation and Boltzmann transport (72 atoms, 18 bands, 52 irreducible k-points): 3 s on 4 vCPUs (Intel Xeon).", "Together these used 15 vCPU-hours."]}}